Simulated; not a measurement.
{"formula": "C4H12Cl2FeO4", "space_group": "P2_1/c", "property": "electric field gradients and quadrupole couplings", "method": {"name": "r²SCAN+rVV10", "program": "dft", "known_error": "In our tests on 74 crystals, none a known magnet or with a U, 83 quadrupole couplings lay typically 10% from the measured ones, but small ones can be far off, and in four salts with nearly degenerate d orbitals Fe's Mössbauer splittings were mostly 1.6 to 3 times too large."}, "notes": ["The gradients are for atoms at rest. Vzz is the tensor's principal value of largest size. A coupling is the size of eQVzz/h, for the isotope's tabulated quadrupole moment Q (Stone, IAEA, INDC(NDS)-0833, 2021). A site's number counts its element's sites in the structure's order.", "The gradients are those of the magnetic state, whose order, uneven filling of the orbitals or slight distortion can give a site a gradient or an asymmetry that the structure's symmetry forbids. Where it makes a site's atoms differ, the largest is given. An NQR line leaves out the hyperfine field of that order, which would split it.", "Our tests had no ²H. Where water or a CH₃, NH₃ or NH₄ group turns, a measured coupling is an average, and can be far smaller.", "The remaining notes are on the crystal's structure and ground state.", "Without a U, the gap in r²SCAN+rVV10 of a compound with moments on an open d shell can be several times too narrow.", "r²SCAN+rVV10 can choose the wrong magnetic order, or give one to a crystal that really has none."], "structure": {"cell": {"a": 6.777, "b": 9.263, "c": 7.947, "beta": 118.72}, "sites": [["Fe", "2a", 0, 0, 0], ["H", "4e", 0.0634, 0.0891, 0.3435], ["H", "4e", 0.1084, 0.5774, 0.858], ["H", "4e", 0.2642, 0.2073, 0.8661], ["H", "4e", 0.3294, 0.5143, 0.223], ["H", "4e", 0.4726, 0.6218, 0.7541], ["H", "4e", 0.4485, 0.704, 0.4487], ["C", "4e", 0.4082, 0.1384, 0.9515], ["C", "4e", 0.4711, 0.0516, 0.8241], ["O", "4e", 0.1178, 0.0106, 0.2935], ["O", "4e", 0.3449, 0.0439, 0.0615], ["Cl", "4e", 0.0638, 0.7389, 0.0274]], "relaxed_in": "r²SCAN+rVV10", "starting_structure": "a measured one from the Crystallography Open Database"}, "values": {"sites": {"Fe": {"Vzz_1e21_V_per_m2": 16.5, "asymmetry": 0.24}, "H1": {"Vzz_1e21_V_per_m2": 3.47, "asymmetry": 0.13, "isotope": "2H", "quadrupole_coupling_size_MHz": 0.24, "highest_NQR_line_MHz": 0.188}, "H2": {"Vzz_1e21_V_per_m2": 3.51, "asymmetry": 0.13, "isotope": "2H", "quadrupole_coupling_size_MHz": 0.242, "highest_NQR_line_MHz": 0.189}, "H3": {"Vzz_1e21_V_per_m2": 2.73, "asymmetry": 0.07, "isotope": "2H", "quadrupole_coupling_size_MHz": 0.189, "highest_NQR_line_MHz": 0.145}, "H4": {"Vzz_1e21_V_per_m2": 2.62, "asymmetry": 0.07, "isotope": "2H", "quadrupole_coupling_size_MHz": 0.181, "highest_NQR_line_MHz": 0.139}, "H5": {"Vzz_1e21_V_per_m2": 2.75, "asymmetry": 0.08, "isotope": "2H", "quadrupole_coupling_size_MHz": 0.19, "highest_NQR_line_MHz": 0.147}, "H6": {"Vzz_1e21_V_per_m2": 2.61, "asymmetry": 0.07, "isotope": "2H", "quadrupole_coupling_size_MHz": 0.181, "highest_NQR_line_MHz": 0.138}, "C1": {"Vzz_1e21_V_per_m2": 4.46, "asymmetry": 0.23}, "C2": {"Vzz_1e21_V_per_m2": 4.43, "asymmetry": 0.2}, "O1": {"Vzz_1e21_V_per_m2": -13.8, "asymmetry": 0.69, "isotope": "17O", "quadrupole_coupling_size_MHz": 8.53, "highest_NQR_line_MHz": 2.38}, "O2": {"Vzz_1e21_V_per_m2": -19.3, "asymmetry": 0.67, "isotope": "17O", "quadrupole_coupling_size_MHz": 12.0, "highest_NQR_line_MHz": 3.35}, "Cl": {"Vzz_1e21_V_per_m2": 6.51, "asymmetry": 0.71, "Vzz_axis": "at 43° to the line to its nearest atom, an H", "isotope": "35Cl", "quadrupole_coupling_size_MHz": 12.9, "highest_NQR_line_MHz": 6.94}}}, "ground_state": {"method": "r²SCAN+rVV10", "program": "dft", "energy_above_hull_meV_per_atom": 125, "magnetic_order": "antiferromagnetic"}, "notes_on_the_results": {"notes": ["By Löwdin's projections, Cl's p orbital along the axis of Vzz holds 1.82 electrons, and the two across it 1.92 each on average. These counts move charge from anions to cations, so they compare only between sites with like neighbours, and to about 0.03 electron. In our tests an imbalance of under 0.2 electron followed the gradient poorly."]}, "run_times": {"this_property": ["r²SCAN+rVV10 single point with electric field gradients (46 atoms, 90 k-points, spin-polarised): 71 s on 16 vCPUs (AMD EPYC).", "r²SCAN+rVV10 single point (46 atoms, 90 k-points, spin-polarised): 79 s on 16 vCPUs (AMD EPYC).", "Together these used 40 vCPU-minutes."]}}